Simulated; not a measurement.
{"formula": "CaSb2", "space_group": "P2_1/m", "property": "surface energy and work function", "of": {"face": "(1 0 -2)", "termination": "Sb, with Sb at 0.09 Å and Ca at 0.39 Å beneath it as cut"}, "method": {"name": "r²SCAN+rVV10 on a slab", "program": "dft", "known_error": "In our r²SCAN tests, work functions were 0.2 eV too low on average and up to 0.7 (37 faces of 16 crystals), and five elements' mean surface energies within 21% of measurement; compounds' are untested."}, "notes": ["The surface stress is rough: in our test on one face of a metal, it went from 0.8 to 1.9 N/m with the mesh and the thickness.", "The slab is bare and stoichiometric. A learned potential (PET-OMat) chose its cut and starting positions, from which r²SCAN+rVV10 relaxed it. A reconstruction may have been missed, and no other thickness was tried.", "The values leave out spin–orbit coupling."], "values": {"surface_energy_J_per_m2": 0.51, "work_function_eV": 3.68, "tensile_surface_stress_averaged_over_directions_N_per_m": 0.7, "outer_atoms_move_out_from_slab_middle_A": {"Sb": 0.13}}, "structure": {"cell": {"a": 4.724, "b": 4.187, "c": 9.069, "beta": 106.37}, "sites": [["Ca", "2e", 0.0635, 0.25, 0.2148], ["Sb", "2e", 0.4825, 0.25, 0.8843], ["Sb", "2e", 0.7038, 0.25, 0.4824]], "relaxed_in": "r²SCAN+rVV10", "starting_structure": "a calculated one from the Materials Project", "slab": {"atoms": 24, "thickness_A": 14.8, "surface_cell": {"a": 4.19, "b": 11.1, "gamma": 90.0}}}, "ground_state": {"method": "r²SCAN+rVV10", "program": "dft", "energy_above_hull_meV_per_atom": 0, "magnetic_order": "none"}, "notes_on_the_results": {"notes": ["The cut breaks 12.9 Ca–Sb (3.30 to 3.33 Å) bonds per nm², besides 4.3 Sb–Sb (3.44 Å) contacts, for the two new faces together."]}, "run_times": {"this_property": ["The learned potential PET-OMat, first guess at the structure, which DFT may not use (6 atoms): 9 s on 4 vCPUs (AMD EPYC).", "The learned potential PET-OMat, screening and relaxations of candidate slabs, 3 runs (at most 112 atoms): from 53 s (1 face) to 3.0 min (14 faces) on 16 vCPUs (AMD EPYC), summing to 4.8 min.", "r²SCAN+rVV10 relaxation in a fixed cell, 5 runs (cell with vacuum): from 23 s (12 atoms, 72 k-points, 7 steps) to 87 s (24 atoms, 36 k-points, 7 steps) on 16 vCPUs (AMD EPYC), summing to 4.8 min.", "r²SCAN+rVV10 single point, 9 runs: from 13 s (6 atoms, 1,170 k-points) to 78 s (24 atoms, 81 k-points, cell with vacuum) on 16 vCPUs (AMD EPYC), summing to 5.1 min.", "Together these used 3.9 vCPU-hours.", "These runs were for 5 cuts of its faces together."]}}